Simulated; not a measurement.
{"film": "amorphous Ga–Zn oxide (Ga:Zn = 2:1)", "defect": "one added H", "method": "Plane-wave PAW DFT in VASP 6.6.1, with the potentials In_d, Ga_d_GW, Zn, O and H, at 450 eV, in a periodic amorphous cell of about 72 metal atoms, made self-consistent at the one k-point (¼, ¼, ¼). Each run begins with a rough one in PBEsol, which in a charged cell gives a BRMIX warning, as it starts from neutral atoms. Every run is a single point at a structure that r²SCAN relaxed in our DFT code, in a cell that a learned potential had quenched. A defect's structure is a minimum from a search about one site. It needn't be the lowest there, nor its charge the stable one. The cell has one defect for about 100 O, and a uniform background cancels any charge. Its O are matched to the perfect film's by the least movement, which also names any vacant site, and a distance from the defect is from the nearest of that site and its H. r²SCAN and LAK are meta-GGAs, and HSE06 is a screened hybrid. A shift is a core electron's binding energy, as XPS sees it, less its element's mean in the perfect cell. An initial-state shift has no hole, and is that of the depth of r²SCAN's 1s level, for the metals too. A shift with the hole comes from the cost in total energy of taking an electron from one atom's O 1s, In 3d, Ga 2p or Zn 2p shell and out of the cell, while the valence electrons relax, without spin, and the atoms and the other core electrons are held. That cost less the 1s level's depth is set against its mean over eight O, or two atoms of that metal, drawn at random from the perfect cell, and the difference is added to the initial-state shift. A defect's cell is aligned with the perfect one on the levels of the half of the atoms that lie furthest from the defect. The atoms described are any hydroxyl's O, the nearest metal to any H on metal and, where electrons are trapped, the nearby metal or pair of metals whose spheres gain most s electrons in r²SCAN. Beside an H, those must also match the metals that hold the electrons in our DFT code. If that leaves no O or no metal, the most changed one is added, which is that within 4 Å whose 1s level the defect moves most, up or down. In, Ga and Zn count as bonded to O within 2.65, 2.35 and 2.5 Å, and to H within 2.45, 2.2 and 2.25, and H to O within 1.3.", "film's_making": "The film is modelled by 8 cubic, periodic and stoichiometric cells of 168 atoms, with no surface and no hydrogen of their own. A learned potential cooled each from a melt, at 10 K/ps from 1,900 to 700 K, at no pressure. r²SCAN relaxed the cells to zero pressure, though a cube keeps a shear stress of about 1 GPa, and aged them: it put a vacancy (neutral, and +2) or a proton at each O, or a hydride beside each metal atom, relaxed, undid that and relaxed again, and kept any form that was over 0.04 eV lower with no O–O or metal–metal bond. A wider search can still find lower ones. A sputtered or ALD film isn't made so, and its structure may differ.", "known_errors": "An initial-state shift can have the wrong sign beside a defect: in our first 450 or so defects, r²SCAN's hole added 0.4 to 1.0 eV at a hydroxyl, and took 0.3 to 1.0 eV from a metal with trapped electrons, 0.2 ± 0.1 from a hydride's metal and 0.1 ± 0.2 from an O beside a vacancy. Beside a charged defect that was alone, with no free carriers, the shifts would be roughly 0.2 eV higher for each positive charge and lower for each negative one, which can be 100% of them, and that isn't added. The few drawn atoms leave the zero of the shifts with a hole unsure by about 0.04 eV, or 8% of a shift of 0.5 eV. In five defects' cells, a cutoff of 600 eV or four k-points moved r²SCAN's shifts by at most 0.01 eV, or 2% of their mean size. Between gases, such shifts were within about 5% of those of PySCF with all electrons, though each metal had only two or three gases. No larger cell was tried, and no second code has repeated a film.", "lab_check": "Against hydroxyls' measured O 1s shifts in eight crystalline hydroxides and oxyhydroxides, r²SCAN's were 14% (0.16 eV) off on average, mostly too small, which passes our bar of 25%. LAK's and HSE06's were 12% off. In amorphous InGaZnO₄, ZnGa₂O₄ and ZnAl₂O₄, seven separations of O 1s from a metal's line, less the same in that metal's own oxide, were 92% (0.23 eV) off in r²SCAN, which misses that bar, though the sources themselves scatter by 0.1 to 0.3 eV. The shifts of metal–metal bonds in GaSe and InSe had the right sign and were 33% too small, but are too few for a test. No shift at a vacancy or a hydride was checked.", "series": "XPS shifts: added H atoms in amorphous Ga–Zn oxide (Ga:Zn = 2:1)", "cell": {"name": "cell 8, site 138", "atoms_with_no_defect": "Ga48 Zn24 O96", "side_Å": 12.94, "film's_density_g/cm³": 5.08}, "charge": "−1", "hydrogen_is": "a hydroxyl", "atoms_within_4_Å_of_the_defect_or_described_below,_by_their_numbers_in_this_cell,_xyz_in_Å": "H 168: 0.00 0.00 0.00; O 149: -0.43 -0.86 -0.13; O 73: 0.29 1.95 0.15; Zn 56: -1.66 -0.44 -1.54; Ga 2: 1.04 -2.13 -0.03; O 85: 2.40 -0.66 -0.16; O 128: -2.00 1.45 -1.26; O 138: 1.15 -1.63 1.97; Zn 48: -0.12 -0.43 2.84; Ga 10: -0.49 2.53 -1.42; Ga 9: -1.04 2.49 1.43; O 122: -1.21 1.10 2.61; Ga 39: 2.11 2.31 0.47; Zn 68: 2.71 -0.43 1.79; O 147: 1.29 -2.49 -1.89; O 144: 2.37 1.52 2.14; O 155: -1.06 -0.41 -3.37; O 76: 0.49 2.17 -2.88; O 161: -0.15 -3.74 0.05; O 110: 3.19 1.82 -0.99; Ga 30: 3.65 0.03 -1.26; Zn 50: 0.12 -1.97 -3.36; O 132: -3.34 -1.42 -1.57; Ga 42: 1.34 -2.18 -5.34", "about_this_form": ["The perfect film here is a lower form of the cell, to which the search for this defect led, though the drawn atoms are the first form's.", "Its H is bonded as at charge +1, and metals nearby trap the two further electrons. Except in Ga-rich films with no In, such forms nearly always lie over their site's form at +1 in HSE06, even with the Fermi level at the conduction edge.", "The film doesn't go back once this defect is undone, so its changes include a lasting rearrangement."], "atoms": [{"line": "O 1s of atom 149", "is": "a hydroxyl's O", "neighbours_(and_how_many_O_each_metal_has)": "Zn at 1.93 Å (4 O), Ga at 1.94 Å (6 O); H at 0.973 Å", "from_the_defect_Å": 0.97, "in_the_perfect_film": "Ga at 1.83 Å (5 O), Zn at 1.84 Å (4 O), Zn at 1.97 Å (4 O)", "moved_from_there_Å": 1.0, "initial-state_shift_in_r²SCAN_eV": 0.04, "of_which_the_change_from_the_perfect_film_eV": 0.74, "shift_with_the_hole_eV": {"r²SCAN": 0.68, "LAK": 0.79, "HSE06": 0.67}}, {"line": "Ga 2p of atom 42", "is": "a metal with a share of the trapped electrons", "neighbours": "O at 1.87, 1.94 and 1.95 Å; nearest metal Zn at 2.33 Å", "from_the_defect_Å": 5.92, "in_the_perfect_film": "O at 1.82, 1.83, 1.85 and 1.89 Å; nearest metal Zn at 3.11 Å", "moved_from_there_Å": 0.2, "s_electrons_gained_in_r²SCAN": 0.17, "initial-state_shift_in_r²SCAN_eV": -0.53, "of_which_the_change_from_the_perfect_film_eV": -0.76, "shift_with_the_hole_eV": {"r²SCAN": -0.99, "LAK": -1.01, "HSE06": -1.06}}, {"line": "Zn 2p of atom 50", "is": "a metal with a share of the trapped electrons", "neighbours": "O at 1.95, 1.96 and 2.04 Å; nearest metal Ga at 2.33 Å", "from_the_defect_Å": 3.9, "in_the_perfect_film": "O at 1.89, 1.97, 1.97 and 1.98 Å; nearest metal Zn at 2.69 Å", "moved_from_there_Å": 0.61, "s_electrons_gained_in_r²SCAN": 0.08, "initial-state_shift_in_r²SCAN_eV": -0.08, "of_which_the_change_from_the_perfect_film_eV": 0.2, "shift_with_the_hole_eV": {"r²SCAN": -0.75, "LAK": -0.8, "HSE06": -0.84}}], "other_atoms_within_4_Å": {"columns": "the atom (and its neighbours), its distance from the defect in Å, its initial-state shift in r²SCAN, and the change in that from the perfect film, in eV", "rows": ["O 73 (Ga3) 1.98 0.72 0.06", "Zn 56 (4 O) 2.31 -0.41 -0.44", "Ga 2 (6 O, was 5 O) 2.37 -0.77 -0.57", "O 85 (Ga2Zn, was Ga3) 2.49 -0.82 -0.99", "O 128 (Ga2Zn) 2.77 -0.24 -0.28", "O 138 (Ga2Zn2) 2.81 -0.42 -0.86", "Zn 48 (4 O) 2.88 0.26 -0.32", "Ga 10 (4 O) 2.94 0.12 -0.07", "Ga 9 (4 O) 3.06 0.32 -0.01", "O 122 (Ga2Zn) 3.08 0.36 -0.13", "Ga 39 (4 O) 3.16 0.34 -0.15", "Zn 68 (4 O) 3.27 -0.08 -0.92", "O 147 (Ga2Zn) 3.38 -0.81 -0.83", "O 144 (Ga2Zn) 3.53 0.54 -0.26", "O 155 (GaZn2, was Ga2Zn2) 3.55 -0.60 -0.52", "O 76 (Ga2Zn) 3.64 -0.03 -0.20", "O 161 (Ga3) 3.74 -0.69 -0.29", "O 110 (Ga3) 3.80 0.46 -0.46", "Ga 30 (4 O) 3.86 0.11 -0.51", "O 132 (Ga2Zn) 3.95 0.29 0.34"]}, "initial-state_shifts_in_r²SCAN_of_the_cell's_95_O_other_than_a_hydroxyl's": {"mean_change_from_the_perfect_film_of_the_12_within_4_Å_eV": -0.37, "greatest_eV": {"here": 0.79, "at_the_same_sites_in_the_perfect_film": 0.93}, "number_over_+0.8_eV": {"here": 0, "at_the_same_sites_in_the_perfect_film": 2}}, "rough_addition_to_the_shifts_beside_the_defect_if_it_were_alone,_with_no_background_or_free_carriers,_as_a_point_charge_in_the_film's_calculated_static_permittivity_eV": -0.26, "mean_seconds_for_one_hole_on_16_vCPUs,_with_the_last_two_starting_from_r²SCAN's_orbitals": {"the start in PBEsol": 247, "r²SCAN": 302, "LAK": 298, "HSE06": 2475}, "run_times": ["r²SCAN ground state, with core levels and field gradients, in VASP, 2 runs (168 to 169 atoms): 554 to 615 s each on 16 vCPUs (AMD EPYC).", "single points with a core hole in r²SCAN, then LAK, then HSE06, in VASP, 3 runs (169 atoms): 2,550 to 3,846 s each on 16 vCPUs (AMD EPYC, Intel Xeon).", "LAK ground state, with core levels and field gradients, in VASP (169 atoms): 581 s on 16 vCPUs (Intel Xeon).", "HSE06 ground state, with core levels and field gradients, in VASP (169 atoms): 2,712 s on 16 vCPUs (Intel Xeon)."]}